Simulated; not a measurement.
{"formula": "Ba3Nb2MoO9", "space_group": "P-3m1", "property": "band gap", "method": {"name": "HSE06, without phonons or spin–orbit coupling", "program": "dft", "known_error": "In our tests HSE06 and r²SCAN disagreed on which magnets are half-metals, as on Co₂MnSi and Co₂FeSi, and we have no test of one spin's gap against measurement."}, "notes": ["HSE06 exaggerates a metal's splitting of the spins, and can make a half-metal of one that really has no such gap, or no moments.", "The calculation keeps the crystal's symmetry, so it could miss a gap that needs orbitals or charges to order, or atoms to pair.", "Spin–orbit coupling, which is left out, can open a gap in a partly filled 4d or 5d shell.", "An atomic sphere holds only a third to three quarters of a 4d or 5d ion's spin.", "The remaining notes are on the crystal's structure and ground state.", "r²SCAN+U can choose the wrong magnetic order, or give one to a crystal that really has none."], "caution": "The crystal's structure or ground state is in some doubt; see the notes after the results.", "values": {"band_gap_eV": 0.0, "gap_of_one_spin_eV": 1.77, "sizes_of_the_largest_moments_within_atomic_spheres_μB": {"Mo": 1.49, "Nb": 0.14}}, "structure": {"cell": {"a": 5.81, "c": 7.125}, "sites": [["Ba", "1a", 0, 0, 0], ["Ba", "2d", "1/3", "2/3", 0.3366], ["Nb", "2d", "1/3", "2/3", 0.8311], ["Mo", "1b", 0, 0, 0.5], ["O", "3e", 0.5, 0, 0], ["O", "6i", 0.1707, 0.8293, 0.6736]], "relaxed_in": "r²SCAN+U (U = 2.7 eV on Mo)", "starting_structure": "a calculated one from the Alexandria database"}, "ground_state": {"method": "r²SCAN+U", "program": "dft", "energy_above_hull_meV_per_atom": 25, "band_gap_eV": 0.0, "magnetic_order": "ferromagnetic"}, "notes_on_the_results": {"notes": ["It is a half-metal in HSE06: the majority spin has a gap of 1.77 eV, with the Fermi level about 1.3 eV above the gap's lower edge.", "In r²SCAN+U it is a half-metal too.", "The remaining notes are on the crystal's structure and ground state.", "The lowest calculated mixture of competing phases rests on the fitted energy of Mo, with which that metal's compounds are usually off by 0.1 eV for each of its atoms, and seldom by over 0.3. Alloys and other metal-rich compounds of Mo are left out in r²SCAN+U, and one of them might lower the mixture.", "The Mo ions lie on a symmetry axis and, by a rough count from the net moment, may have their d level partly filled. Uniform strains that split it led to no clearly lower state, but no run started from a Jahn–Teller distortion that alternates from ion to ion. So r²SCAN+U could have missed a gap that needs such a distortion, or an order of the orbitals or charges.", "The ground state's Fermi level lies about 0.7 eV above a gap of about 0.9 eV, with 1 electron between them for every 15 atoms.", "The crystal comes out as a metal with its U, which suits insulators: a U favours moments, and an order of charges or orbitals that would open a gap can be missed."]}, "run_times": {"this_property": ["HSE06 single point with band energies, 2 runs (15 atoms, 100 k-points, bands at 8 k-points, spin-polarised): 5.7 to 6.2 min each on 16 vCPUs (AMD EPYC).", "PBEsol+U single point, 2 runs (15 atoms, 18 k-points, spin-polarised): 7 to 8 s each on 4 vCPUs (AMD EPYC).", "PBEsol+U search for the lowest filling of the orbitals (15 atoms, 18 k-points, spin-polarised, light settings): 41 s on 4 vCPUs (AMD EPYC).", "Together these used 3.3 vCPU-hours."]}}